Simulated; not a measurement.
{"formula": "HfZrNi4Al2", "space_group": "P-6m2", "property": "relaxed structure and formation energy", "method": {"name": "r²SCAN", "program": "dft", "known_error": "On alloys and other crystals with few anions or none in our tests, it missed measured formation enthalpies by 0.05 eV per atom and volumes by 1.5% on average."}, "notes": ["A learned potential took the relaxation's first steps, and DFT finished it. No distortion of lower symmetry was looked for, except any that an order of spins or orbitals brings, so the crystal may be unstable against one.", "The values with spin–orbit coupling rest on a further run, with no atom moved. All the others leave it out.", "The hull is built from a list of measured and predicted phases of these elements, in the same method. Most of those were relaxed by a learned potential and then loosely by DFT, which in a few left the potential's cell as it was.", "In our tests the cohesive energies of 22 transition metals missed by 0.4 eV per atom on average, and a compound carries its elements' errors in proportion.", "The states at the Fermi level are averaged over about 0.1 eV.", "A label such as Ni1 counts that element's sites, in the structure's order.", "Our list of phases has no other structure of this formula, so none was compared."], "structure": {"cell": {"a": 4.057, "c": 8.046}, "sites": [["Hf", "1a", 0, 0, 0], ["Zr", "1d", "1/3", "2/3", 0.5], ["Ni", "2g", 0, 0, 0.332], ["Ni", "2h", "1/3", "2/3", 0.1645], ["Al", "2i", "2/3", "1/3", 0.2478]], "relaxed_in": "r²SCAN", "before_relaxation": {"source": "a calculated one from the Open Quantum Materials Database", "space_group": "P-6m2", "cell": {"a": 4.083, "c": 8.025}, "sites": [["Hf", "1a", 0, 0, 0], ["Zr", "1d", "1/3", "2/3", 0.5], ["Ni", "2g", 0, 0, 0.3344], ["Ni", "2h", "1/3", "2/3", 0.1644], ["Al", "2i", "2/3", "1/3", 0.2498]]}}, "values": {"formation_energy_eV_per_atom": -0.646, "energy_above_hull_meV_per_atom": 0, "cohesive_energy_eV_per_atom": 5.38, "band_gap_eV": 0.0, "states_at_fermi_level_per_eV_per_atom": 0.67, "unenhanced_sommerfeld_coefficient_mJ_per_K2_per_mol_of_atoms": 1.58, "density_g_per_cm3": 8.08, "volume_Å3_per_atom": 14.34, "magnetic_order": "none", "formation_energy_with_spin_orbit_eV_per_atom": -0.648, "band_gap_with_spin_orbit_eV": 0.0, "states_at_fermi_level_with_spin_orbit_per_eV_per_atom": 0.68, "dimensions_of_bonding": 3, "is_polar": false, "nearest_neighbours_Å": {"Ni–Al": 2.44, "Hf–Ni": 2.67, "Zr–Ni": 2.7}, "neighbours": {"Hf": "8 Ni (2 at 2.67 and 6 at 2.69 Å) and 6 Al at 3.08 Å", "Zr": "8 Ni at 2.70 Å and 6 Al at 3.10 Å", "Ni1": "3 Al at 2.44 Å, 1 Hf at 2.67 Å, 4 Ni at 2.70 Å and 3 Zr at 2.70 Å", "Ni2": "3 Al at 2.44 Å, 4 Ni (1 at 2.65 and 3 at 2.70 Å), 3 Hf at 2.69 Å and 1 Zr at 2.70 Å", "Al": "6 Ni at 2.44 Å, 3 Hf at 3.08 Å and 3 Zr at 3.10 Å"}, "shortest_distances_of_other_pairs_Å": {"Al–Al": 3.99}, "lowest_mixture_of_other_formulas": [{"formula": "Ni2HfAl", "space_group": "P6_3/mmc", "share_of_atoms": 0.5, "formation_energy_eV_per_atom": -0.653, "structure_is_from": "Alexandria"}, {"formula": "Ni2ZrAl", "space_group": "P6_3/mmc", "share_of_atoms": 0.5, "formation_energy_eV_per_atom": -0.639, "structure_is_from": "OQMD"}], "energy_above_that_mixture_meV_per_atom": 0}, "notes_on_the_results": {"notes": ["The formation energy is relative to hcp Hf, ω-Zr (lower in r²SCAN than its usual form), ferromagnetic fcc Ni and fcc Al.", "The relaxed crystal is itself among the listed phases, one from OQMD.", "No lower state came from starting with parallel or opposed spins."]}, "run_times": {"relaxation_and_ground_state": ["The learned potential PET-OMat, first guess at the structure, which DFT may not use (8 atoms): 8 s on 4 vCPUs (Intel Xeon).", "r²SCAN single point, 12 runs: from 7 s (8 atoms, 405 k-points, light settings) to 2.2 min (8 atoms, 405 k-points, spin-polarised, light settings) on 4 vCPUs, summing to 7.6 min.", "r²SCAN single point (16 atoms, 250 k-points, spin-polarised, light settings): 34 s on 16 vCPUs (AMD EPYC).", "r²SCAN relaxation (8 atoms, 405 k-points, 5 steps): 88 s on 4 vCPUs (AMD EPYC).", "r²SCAN single point with band energies (8 atoms, 500 k-points, bands at 158 k-points): 27 s on 4 vCPUs (AMD EPYC).", "r²SCAN single point with density of states (8 atoms, 196 k-points, 1,568-point k-mesh for the density of states): 16 s on 4 vCPUs (AMD EPYC).", "r²SCAN+SOC single point with density of states (8 atoms, 196 k-points, 1,568-point k-mesh for the density of states): 39 s on 16 vCPUs (AMD EPYC).", "Together these used 59 vCPU-minutes."]}}